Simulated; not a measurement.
{"material": "amorphous SiO₂/largely crystalline HfO₂ with an oxide layer of 50% La and 50% Mg", "family": "dipole layers between amorphous silica and largely crystalline hafnia", "design": {"dopant": "La", "codopant": "Mg", "share": 50}, "added_cations_1e14_per_cm2": {"La": 3.63, "Mg": 3.63}, "method": "Learned potentials made this structure. NEP89 quenched the two films, and PET-MAD relaxed them, and then, with every mass set to 25 u, melted the middle of the stack at 5000 K, held it at 3200 K for 4.5 ps, cooled it to 1400 K in 9 ps and then to 100 K, and relaxed it. r²SCAN at 500 eV (PAW, Γ point, dipole correction) then relaxed it for up to 12 steps, towards 0.12 eV/Å. Atoms tagged 0 stayed where the potentials put them, and those tagged 2 moved as one body. The undoped stacks' and crystalline oxides' values were calculated beforehand in the DFT code, with the same PAW files. A threshold shift is the vacuum step of a blank, which is the same stack with a layer of HfO₂, less this stack's.", "check_against_measurements": "This method missed its check: for six elements, differences between mean shifts were 0.32 V off, where 0.25 was allowed and predicting no change gives 0.44. That supports a large change's direction, and not its size. The other quantities are unchecked.", "limits": "There is no silicon channel, gate metal or fixed charge, and the layer was put at the interface by hand. The potentials have no explicit long-range electrostatics. PET-MAD's energies favour large dipoles more than r²SCAN's do, so it probably exaggerates differences between layers. The slab's free faces can set its gap. The melt's height is fixed by an assumed volume for each oxide, which the added thickness mostly repeats.", "note": "This is one small glass. Its step scatters from glass to glass by 0.6 to 1.2 V, depending on the layer, so only the mean of many is a prediction. A state's shares are as the DFT code divides it among the atoms, and another division would give other shares.", "zero_of_the_shifts": "The blank only adds HfO₂ to HfO₂, which should shift nothing, yet its vacuum step lies 0.26 ± 0.05 V from that of the stack with no layer, for an unknown cause. So the zero of these shifts is unsure by about that much, and those from the blank were mostly more negative than the measured ones.", "threshold_shift_of_all_cells_V": {"mean": -0.512, "standard_error": 0.077, "cells": 128, "mean_from_the_stack_with_no_layer": -0.247}, "r2SCAN": {"vacuum_step_hafnia_less_silica_eV": -0.268, "slab_gap_eV": 4.048, "highest_filled_state_shares": {"Si": 0.01, "O": 0.94, "Hf": 0.02, "La": 0.02, "Mg": 0.01}, "lowest_empty_state_shares": {"Si": 0.3, "O": 0.67, "Hf": 0.01, "La": 0.02, "Mg": 0.01}, "threshold_shift_V": -1.565, "largest_force_left_eV_per_angstrom": 0.107, "dopants": {"La": {"effective_coordination_number": 5.28, "oxygen_bond_angstrom": 2.389, "share_of_its_oxygens_on_Si": 0.55, "share_of_its_oxygens_on_Hf": 0.45}, "Mg": {"effective_coordination_number": 4.78, "oxygen_bond_angstrom": 2.052, "share_of_its_oxygens_on_Si": 0.5, "share_of_its_oxygens_on_Hf": 0.5}}, "Si_O_Si_bridges": 41, "oxygens_on_one_Si": 14, "O_O_bonds": 0}, "structure_from_the_learned_potentials": {"cell_angstrom": [10.5, 10.5, 29.0], "elements": "Si O O O O Si O Si O O O O O O O O Si O O O O Si Si O Si Si Si Si O O O O O O O O O Si O O O Si Si O O O Si O Si Si Si Si O O Si O O O O O O O Si Si O O Si Si O Si O O Hf O O O Hf O O Hf O Hf Hf Hf O O O Hf Hf Hf O O O O O O O O O O O Hf O Hf Hf O O O Hf Hf O Hf O Hf O O O O O Hf Hf O O O O O Hf O O O O Hf Hf O Hf O O O O O O O Hf Hf O La O O Mg Mg La O La O La O O O Mg Mg O O", "tags": "111110011001101000000000011101110111111111001001100110110110101100000001212111111121211212121212122122221121111111212222212221112212211122221222111111111111111111", "positions_angstrom": [[10.32, 9.977, 11.281], [4.882, 6.745, 11.398], [6.347, 5.895, 16.195], [0.277, 9.041, 12.52], [4.163, 0.19, 10.6], [8.188, 0.898, 7.005], [1.486, 5.811, 5.356], [10.0, 8.565, 13.875], [10.024, 6.209, 11.497], [5.612, 6.841, 7.353], [10.018, 4.666, 8.616], [6.029, 4.286, 11.773], [1.867, 10.254, 15.28], [2.063, 1.444, 7.976], [7.325, 9.818, 16.157], [3.98, 1.221, 6.028], [5.26, 0.381, 6.598], [0.76, 6.857, 7.672], [5.217, 0.581, 8.199], [10.128, 4.132, 6.109], [8.543, 2.496, 7.332], [6.962, 6.324, 8.152], [1.515, 7.2, 6.266], [6.756, 0.891, 6.193], [4.861, 9.972, 9.307], [0.875, 5.299, 11.462], [5.326, 3.586, 13.09], [8.019, 0.133, 14.966], [9.312, 0.175, 6.031], [7.197, 0.005, 13.603], [8.696, 7.767, 13.292], [2.223, 1.77, 11.61], [3.102, 7.544, 6.479], [8.943, 9.354, 10.553], [0.285, 7.555, 14.841], [9.534, 9.865, 14.716], [6.316, 9.407, 9.961], [0.672, 2.148, 11.225], [1.052, 10.112, 10.206], [0.316, 1.954, 9.626], [6.421, 5.551, 9.467], [3.643, 1.03, 11.952], [1.259, 4.335, 6.07], [4.125, 8.691, 8.614], [1.521, 5.58, 9.987], [7.865, 5.227, 7.286], [2.407, 1.551, 6.346], [8.842, 5.077, 13.502], [8.759, 6.294, 12.509], [0.943, 5.465, 8.493], [9.067, 4.085, 7.365], [7.837, 9.169, 9.331], [6.283, 3.391, 14.388], [0.387, 9.993, 7.896], [0.024, 6.854, 16.293], [8.619, 1.57, 15.386], [1.448, 0.438, 5.65], [4.668, 2.174, 12.473], [3.518, 10.367, 13.084], [7.754, 7.709, 8.584], [10.174, 1.012, 11.891], [8.077, 10.421, 8.35], [6.076, 5.739, 11.055], [3.112, 9.576, 14.52], [0.643, 8.482, 5.713], [5.111, 9.277, 6.274], [0.287, 9.986, 6.272], [4.492, 8.036, 7.157], [2.027, 2.975, 5.612], [0.948, 0.635, 8.897], [1.867, 4.512, 7.573], [0.458, 3.686, 11.66], [8.354, 9.622, 22.105], [9.058, 6.245, 16.43], [4.473, 9.615, 23.591], [3.376, 2.514, 19.944], [9.958, 0.843, 19.446], [3.34, 7.984, 17.872], [0.586, 0.518, 17.65], [4.879, 7.505, 15.854], [5.906, 0.987, 17.861], [4.748, 7.856, 19.474], [0.52, 0.86, 23.202], [1.994, 9.589, 18.171], [7.239, 0.873, 21.822], [5.877, 2.565, 19.986], [8.383, 4.248, 17.999], [5.771, 0.868, 23.216], [7.34, 6.248, 17.844], [3.111, 6.106, 22.111], [3.301, 9.592, 19.932], [1.664, 9.608, 23.63], [3.362, 6.256, 19.917], [4.474, 6.109, 23.593], [0.65, 9.488, 19.654], [1.666, 6.105, 23.63], [5.931, 8.008, 17.665], [6.919, 6.121, 23.644], [1.669, 2.606, 23.629], [3.658, 5.944, 16.179], [4.524, 4.365, 21.628], [0.522, 7.858, 23.206], [4.52, 0.863, 21.63], [0.521, 4.358, 23.205], [2.335, 6.186, 17.973], [3.342, 0.586, 17.873], [4.477, 2.617, 23.585], [5.867, 6.056, 19.349], [7.165, 2.552, 18.509], [9.897, 7.813, 19.495], [0.595, 5.958, 19.198], [4.6, 0.847, 19.54], [5.598, 7.324, 14.046], [9.794, 4.377, 19.539], [9.766, 0.872, 21.618], [5.749, 3.816, 17.764], [9.771, 7.867, 21.623], [4.524, 7.858, 21.633], [9.724, 9.622, 23.576], [5.77, 4.368, 23.218], [8.357, 6.121, 22.111], [4.185, 4.621, 13.615], [7.242, 7.87, 21.825], [6.92, 2.619, 23.638], [6.916, 9.619, 23.635], [8.637, 9.643, 19.963], [4.658, 4.279, 19.488], [8.568, 2.631, 20.049], [1.993, 0.858, 21.814], [9.725, 6.116, 23.584], [0.422, 2.73, 19.258], [8.355, 2.622, 22.107], [3.11, 9.609, 22.112], [0.646, 7.883, 17.487], [7.269, 9.7, 18.183], [3.11, 4.416, 18.209], [9.768, 4.37, 21.622], [1.997, 7.856, 21.821], [7.241, 4.375, 21.827], [1.993, 4.357, 21.816], [0.611, 2.79, 15.528], [9.727, 2.618, 23.578], [5.772, 7.865, 23.22], [3.109, 2.61, 22.107], [7.416, 6.54, 11.619], [8.475, 3.911, 15.323], [8.435, 7.985, 18.139], [8.629, 6.136, 19.966], [4.609, 1.002, 16.302], [3.738, 6.528, 12.99], [6.28, 8.749, 12.59], [8.443, 0.934, 18.149], [2.017, 2.521, 17.526], [1.051, 5.582, 16.425], [2.072, 4.266, 14.612], [1.901, 5.669, 12.62], [5.855, 9.612, 19.682], [3.118, 7.981, 14.252], [0.174, 0.844, 15.598], [5.022, 4.317, 15.926], [3.7, 2.752, 15.827], [4.45, 9.692, 15.502]]}, "structure_after_r2SCAN": {"cell_angstrom": [10.5, 10.5, 29.0], "elements": "Si O O O O Si O Si O O O O O O O O Si O O O O Si Si O Si Si Si Si O O O O O O O O O Si O O O Si Si O O O Si O Si Si Si Si O O Si O O O O O O O Si Si O O Si Si O Si O O Hf O O O Hf O O Hf O Hf Hf Hf O O O Hf Hf Hf O O O O O O O O O O O Hf O Hf Hf O O O Hf Hf O Hf O Hf O O O O O Hf Hf O O O O O Hf O O O O Hf Hf O Hf O O O O O O O Hf Hf O La O O Mg Mg La O La O La O O O Mg Mg O O", "tags": "111110011001101000000000011101110111111111001001100110110110101100000001212111111121211212121212122122221121111111212222212221112212211122221222111111111111111111", "positions_angstrom": [[10.288, 9.947, 11.256], [4.714, 6.562, 11.232], [5.891, 5.791, 16.009], [0.189, 8.976, 12.479], [4.076, 0.11, 10.568], [8.188, 0.898, 7.005], [1.486, 5.811, 5.356], [9.815, 8.435, 13.745], [9.876, 6.15, 11.316], [5.612, 6.841, 7.353], [10.018, 4.666, 8.616], [5.834, 4.088, 11.608], [1.521, 10.059, 15.165], [2.063, 1.444, 7.976], [6.967, 9.609, 15.928], [3.98, 1.221, 6.028], [5.26, 0.381, 6.598], [0.76, 6.857, 7.672], [5.217, 0.581, 8.199], [10.128, 4.132, 6.109], [8.543, 2.496, 7.332], [6.962, 6.324, 8.152], [1.515, 7.2, 6.266], [6.756, 0.891, 6.193], [4.861, 9.972, 9.307], [0.74, 5.266, 11.384], [5.15, 3.442, 12.965], [7.723, -0.064, 14.788], [9.312, 0.175, 6.031], [6.983, -0.161, 13.378], [8.535, 7.666, 13.081], [2.138, 1.797, 11.466], [3.102, 7.544, 6.479], [8.933, 9.33, 10.517], [0.027, 7.351, 14.678], [9.25, 9.679, 14.595], [6.304, 9.4, 9.941], [0.566, 2.128, 11.152], [1.043, 10.112, 10.204], [0.205, 1.918, 9.557], [6.378, 5.456, 9.379], [3.469, 0.937, 11.881], [1.259, 4.335, 6.07], [4.125, 8.691, 8.614], [1.514, 5.567, 9.979], [7.865, 5.227, 7.286], [2.407, 1.551, 6.346], [8.815, 4.958, 13.36], [8.64, 6.165, 12.371], [0.943, 5.465, 8.493], [9.067, 4.085, 7.365], [7.826, 9.171, 9.322], [6.108, 3.282, 14.256], [0.387, 9.993, 7.896], [-0.372, 6.651, 16.094], [8.305, 1.365, 15.236], [1.448, 0.438, 5.65], [4.541, 1.993, 12.44], [3.132, 10.29, 12.961], [7.754, 7.709, 8.584], [10.119, 0.981, 11.86], [8.077, 10.421, 8.35], [5.919, 5.561, 10.941], [2.776, 9.436, 14.364], [0.643, 8.482, 5.713], [5.111, 9.277, 6.274], [0.287, 9.986, 6.272], [4.492, 8.036, 7.157], [2.027, 2.975, 5.612], [0.948, 0.635, 8.897], [1.867, 4.512, 7.573], [0.33, 3.658, 11.57], [7.896, 9.441, 21.849], [8.636, 6.112, 16.185], [4.015, 9.434, 23.335], [2.935, 2.333, 19.678], [9.535, 0.66, 19.206], [2.927, 7.813, 17.603], [0.184, 0.368, 17.432], [4.456, 7.354, 15.679], [5.502, 0.809, 17.624], [4.315, 7.701, 19.238], [0.061, 0.68, 22.946], [1.579, 9.42, 17.911], [6.781, 0.692, 21.565], [5.447, 2.385, 19.741], [7.992, 4.055, 17.714], [5.312, 0.687, 22.959], [6.931, 6.084, 17.623], [2.653, 5.925, 21.854], [2.854, 9.412, 19.673], [1.206, 9.427, 23.373], [2.911, 6.105, 19.669], [4.015, 5.929, 23.336], [0.213, 9.308, 19.398], [1.207, 5.924, 23.373], [5.514, 7.868, 17.47], [6.46, 5.941, 23.387], [1.21, 2.426, 23.372], [3.218, 5.775, 15.93], [4.065, 4.184, 21.371], [0.063, 7.678, 22.95], [4.061, 0.682, 21.374], [0.062, 4.177, 22.949], [1.922, 6.017, 17.764], [2.933, 0.422, 17.631], [4.018, 2.436, 23.328], [5.418, 5.892, 19.112], [6.745, 2.373, 18.262], [9.476, 7.634, 19.255], [0.16, 5.778, 18.987], [4.179, 0.672, 19.297], [5.242, 7.178, 13.882], [9.36, 4.201, 19.296], [9.308, 0.692, 21.362], [5.35, 3.664, 17.544], [9.312, 7.686, 21.366], [4.065, 7.677, 21.377], [9.265, 9.441, 23.32], [5.312, 4.187, 22.961], [7.898, 5.94, 21.854], [3.985, 4.462, 13.453], [6.783, 7.689, 21.569], [6.461, 2.438, 23.381], [6.458, 9.438, 23.378], [8.198, 9.468, 19.716], [4.25, 4.106, 19.247], [8.119, 2.476, 19.796], [1.534, 0.677, 21.558], [9.266, 5.935, 23.328], [-0.017, 2.553, 19.025], [7.896, 2.441, 21.85], [2.651, 9.428, 21.856], [0.228, 7.683, 17.28], [6.851, 9.524, 17.964], [2.715, 4.258, 17.965], [9.31, 4.189, 21.365], [1.539, 7.676, 21.564], [6.783, 4.194, 21.57], [1.535, 4.177, 21.559], [0.256, 2.636, 15.298], [9.269, 2.437, 23.322], [5.314, 7.684, 22.963], [2.651, 2.429, 21.851], [7.238, 6.326, 11.572], [8.343, 3.693, 15.148], [8.017, 7.815, 17.912], [8.176, 5.944, 19.699], [4.221, 0.868, 16.086], [3.553, 6.394, 12.846], [6.12, 8.521, 12.466], [8.031, 0.757, 17.919], [1.618, 2.356, 17.351], [0.591, 5.334, 16.266], [1.813, 4.138, 14.459], [1.707, 5.637, 12.574], [5.422, 9.453, 19.468], [2.791, 7.854, 14.08], [-0.161, 0.69, 15.406], [4.713, 4.172, 15.698], [3.352, 2.611, 15.599], [4.118, 9.56, 15.32]]}, "run_times": ["melt and quench of 2 cells with the learned potential PET-MAD, 64 runs (162 atoms): 2,331 to 4,431 s each on 4 vCPUs (AMD EPYC, Intel Xeon).", "r²SCAN relaxation, 128 runs (162 atoms): 132 to 919 s each on 16 vCPUs (AMD EPYC, Intel Xeon).", "HSE06 single point, 4 runs (162 atoms): 407 to 680 s each on 16 vCPUs (AMD EPYC, Intel Xeon)."]}